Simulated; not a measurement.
{"formula": "WCl4", "space_group": "C2/m", "property": "relaxed structure and ground state", "method": {"name": "r²SCAN", "program": "dft", "spin_orbit_shift_from": {"band gap": "r²SCAN+SOC", "formation energy": "r²SCAN+SOC"}, "in_general": "The crystal is relaxed with density functional theory in a plane-wave PAW code, using r²SCAN, a meta-GGA functional, with spin. DFT starts from a learned potential's guess (PET-MAD or PET-OMat) where that lies near the starting structure, and from the starting structure too where the guess goes far. A few collinear magnetic orders are tried wherever a moment survives, and the relaxation keeps the starting symmetry unless such an order lowers it. All this is at 0 K, for perfectly ordered crystals, without zero-point energy, spin–orbit coupling, a Hubbard U or long-range dispersion forces."}, "values": {"volume_Å3_per_atom": 24.79, "density_g_per_cm3": 4.36, "formation_energy_eV_per_atom": -1.049, "cohesive_energy_eV_per_atom": 3.68, "band_gap_eV": 0.46, "least_direct_gap_eV": 0.54, "formation_energy_with_spin_orbit_eV_per_atom": -1.041, "band_gap_with_spin_orbit_eV": 0.5, "magnetic_order": "none"}, "structure": {"cell": {"a": 12.199, "b": 6.465, "c": 8.307, "beta": 130.83}, "sites": [["W", "4g", 0, 0.2036, 0], ["Cl", "4i", 0.2116, 0, 0.1819], ["Cl", "4i", 0.3237, 0, 0.8483], ["Cl", "8j", 0.0225, 0.2383, 0.295]], "relaxed_in": "r²SCAN", "starting_structure": "a calculated one from the Materials Project", "before_relaxation": {"space_group": "C2/m", "cell": {"a": 12.186, "b": 6.467, "c": 8.289, "beta": 130.82}, "sites": [["W", "4g", 0, 0.2036, 0], ["Cl", "4i", 0.212, 0, 0.1833], ["Cl", "4i", 0.3233, 0, 0.8472], ["Cl", "8j", 0.0216, 0.2383, 0.295]]}}, "notes_on_the_results": {"notes": ["Relaxed WCl₄: space group C2/m, 10 atoms in the primitive cell, 24.79 Å³ per atom, 4.36 g/cm³", "Neighbours: W has 6 Cl (2 at 2.29, 2 at 2.36 and 2 at 2.52 Å) and 1 W at 2.63 Å [WCl₆ octahedron, angles 81 to 112°]. Cl1 has 2 W at 2.36 Å (68° apart). Cl2 has 2 W at 2.52 Å (99° apart). Cl3 has 1 W at 2.29 Å.", "The strongest bonds, judged by their lengths, form chains, and the shortest contact between those is Cl–Cl at 3.67 Å.", "Formation energy: −1.049 eV per atom, from bcc W (space group Im-3m) and Cl₂ molecules.", "Cohesive energy: 3.68 eV per atom, from free atoms. The elements' own are W 7.97, Cl 1.30. The calculated values leave out spin–orbit coupling, which lowers the cohesive energy of this crystal by 0.11 eV per atom, to 3.57. That estimate combines the change in its formation energy with those in the elements' own cohesive energies.", "Magnetism: no moments. No lower state came from starting with parallel or opposed spins.", "Band gap (r²SCAN): 0.46 eV, indirect, from a point near k = (0, 0.71, 0) to the zone-boundary point k = (1, 0, −0.5). The least direct gap is 0.54 eV, at a point near k = (0, 0.7, 0). Here k is in the reciprocal axes of the conventional cell.", "Band gap in r²SCAN, with spin–orbit coupling: 0.50 eV, against 0.46 eV without it. With it the least direct gap is 0.57 eV.", "In r²SCAN the coupling raises the formation energy by 0.008 eV per atom, to −1.041."]}, "run_times": {"this_calculation": ["r²SCAN single point, 5 runs (10 atoms): from 7 s (45 k-points, light settings) to 23 s (45 k-points, spin-polarised) on 4 vCPUs (AMD EPYC), summing to 69 s.", "r²SCAN relaxation, 2 runs (10 atoms): 12 s (144 k-points, 2 steps) and 35 s (100 k-points, 11 steps) on 16 vCPUs (AMD EPYC).", "r²SCAN single point with band energies, 2 runs (10 atoms, 100 k-points): 6 s (bands at 62 k-points) and 12 s (bands at 173 k-points) on 16 vCPUs (AMD EPYC).", "r²SCAN single point with band energies (10 atoms, 100 k-points, bands at 29 k-points): 12 s on 4 vCPUs (AMD EPYC).", "r²SCAN+SOC single point with band energies (10 atoms, 45 k-points, bands at 12 k-points): 8 s on 16 vCPUs (AMD EPYC).", "Together these used 25 vCPU-minutes."]}}